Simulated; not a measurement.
{"formula": "Na2SO4", "space_group": "Fddd", "property": "relaxed structure and ground state", "method": {"name": "HSEsol", "program": "dft", "in_general": "The crystal is relaxed with density functional theory in a plane-wave PAW code, using HSEsol, a hybrid of PBEsol with a quarter of exact exchange at short range, with spin. DFT starts from a learned potential's guess (PET-MAD or PET-OMat) where that lies near the starting structure, and from the starting structure too where the guess goes far. A few collinear magnetic orders are tried wherever a moment survives, and the relaxation keeps the starting symmetry unless such an order lowers it. All this is at 0 K, for perfectly ordered crystals, without zero-point energy, spin–orbit coupling, a Hubbard U or long-range dispersion forces. Here r²SCAN relaxes each crystal first and searches its magnetic orders. HSEsol then relaxes it again on a coarser k-mesh, and its energy is corrected to the usual mesh by the change that r²SCAN shows between the two. In HSE06, where we tested it, that leaves an error of about 2 meV per atom in an insulator, and up to 20 in a metal. Where both functionals give a crystal no moments and a gap of over 0.15 eV, and r²SCAN shows that the coarser mesh displaces its structure, that is corrected in the same way.", "caveats": ["HSEsol keeps HSE06's screening length, which HSE06's authors chose partly by its agreement with 13 solids' measured band gaps, and this crystal may have been among them."]}, "structure": {"origin_choice": 2, "cell": {"a": 5.835, "b": 9.733, "c": 12.211}, "sites": [["Na", "16f", 0.125, 0.4399, 0.125], ["S", "8a", 0.125, 0.125, 0.125], ["O", "32h", 0.0206, 0.2857, 0.4431]], "relaxed_in": "HSEsol", "starting_structure": "a measured one from the Crystallography Open Database", "before_relaxation": {"space_group": "Fddd", "origin_choice": 2, "cell": {"a": 5.868, "b": 9.829, "c": 12.302}, "sites": [["Na", "16f", 0.125, 0.4416, 0.125], ["S", "8a", 0.125, 0.125, 0.125], ["O", "32h", 0.0207, 0.2862, 0.4428]]}}, "values": {"volume_Å3_per_atom": 12.38, "density_g_per_cm3": 2.72, "formation_energy_eV_per_atom": -1.957, "band_gap_eV": 7.09, "least_direct_gap_eV": 7.12, "magnetic_order": "none"}, "measured": ["Measured at an unlisted temperature: a = 5.868 Å, b = 9.829 Å and c = 12.302 Å (Hawthorne and Ferguson, The Canadian Mineralogist 13, 181, 1975; COD 9004092). The relaxed volume is 2.3% smaller. In the measured cell, the relaxed fractional coordinates put every atom within 0.02 Å of its measured place."], "notes_on_the_results": {"notes": ["Relaxed Na₂SO₄: space group Fddd, 14 atoms in the primitive cell, 12.38 Å³ per atom, 2.72 g/cm³", "Neighbours: Na has 6 O (2 at 2.32, 2 at 2.42 and 2 at 2.50 Å). S has 4 O at 1.47 Å. O has 1 S at 1.47 Å and 3 Na (1 at 2.32, 1 at 2.42 and 1 at 2.50 Å). The shortest Na–Na distance is 3.18 Å.", "Formation energy: −1.957 eV per atom, from bcc Na (space group Im-3m), orthorhombic S₈ (space group Fddd) and O₂ molecules.", "Magnetism: no moments.", "r²SCAN had relaxed the crystal to 12.48 Å³ per atom.", "Band gap (HSEsol): 7.09 eV, indirect, from a point near k = (0, 0.33, 0) to Γ. At their nearest, the two edges' k-points lie 0.22 Å⁻¹ apart. The least direct gap is 7.12 eV, at Γ. On this structure r²SCAN's gap is 6.02 eV, and its least direct gap is 6.04 eV. Here k is in the reciprocal axes of the conventional cell."]}, "run_times": {"this_calculation": ["r²SCAN single point, 4 runs (14 atoms): from 2 s (3×3×3 k-mesh) to 10 s (63 k-points, spin-polarised) on 4 vCPUs (AMD EPYC), summing to 24 s.", "r²SCAN relaxation (14 atoms, 63 k-points, 4 steps): 9 s on 4 vCPUs (AMD EPYC).", "HSEsol relaxation (14 atoms, 3×3×3 k-mesh, 5 steps): 1.8 min on 16 vCPUs (Intel Xeon).", "r²SCAN single point with band energies, 2 runs (14 atoms, 63 k-points): 4 s (bands at 18 k-points) and 7 s (bands at 72 k-points) on 4 vCPUs (AMD EPYC).", "HSEsol single point with band energies (14 atoms, 32 k-points, bands at 2 k-points): 27 s on 16 vCPUs (Intel Xeon).", "Together these used 38 vCPU-minutes."]}}